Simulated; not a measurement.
{"formula": "Pb4Zr3TiO12", "space_group": "Pm", "property": "phonon spectrum", "method": {"name": "harmonic phonons by finite displacements in r²SCAN", "program": "Our DFT code for the forces and phonopy 4.13 for the interpolation, with our own scripts for the force constants and sums", "known_error": "In our tests of r²SCAN, 11 of 136 crystals with a measured structure had an imaginary mode, and in 7 crystals whose lowest mode was at 20i to 73i cm⁻¹, VASP's lay within 9 cm⁻¹ of it."}, "notes": ["The force constants are from frozen waves at 12 distinct wavevectors, on a superlattice that is at least 11 Å across.", "The LO–TO splitting is from Born charges and ε∞ found by perturbation theory in our DFT code with r²SCAN.", "The zone's boundary is listed only where a wave doubles the cell.", "The dispersion's lines are in the reciprocal axes of the conventional cell, and run from Γ up to the wave that doubles the primitive cell. A point with * is interpolated, which is least sure for the lowest branches, and can make a real mode imaginary. At ζ = 0 the longitudinal modes have their shift for that direction.", "A negative frequency is an imaginary one.", "Wavevectors q are in the reciprocal axes of the conventional cell.", "The vibrations are calculated without spin–orbit coupling, which can shift them with such heavy atoms.", "The remaining notes are on the crystal's structure and ground state.", "In a wide-gap oxide of Ti, V, Nb, Ta, Mo or W, the gap in r²SCAN is typically 0 to 15% below the measured edge of absorption, by our tests.", "With spin–orbit coupling a gap in r²SCAN is usually too narrow, so it needn't be nearer the real one than the gap without."], "caution": "Some of these results are doubtful; see the notes after them.", "values": {"has_imaginary_modes": true, "most_imaginary_frequency_cm-1": -41, "most_imaginary_at": "q = (1/2, 0, 0)", "highest_frequency_cm-1": 805, "optical_frequencies_at_gamma_cm-1": [28, 36, 38, 53, 63, 64, 67, 70, 73, 81, 83, 85, 122, 126, 143, 146, 154, 167, 186, 196, 198, 210, 215, 218, 227, 234, 243, 250, 257, 260, 261, 273, 273, 279, 286, 290, 293, 306, 309, 340, 342, 374, 401, 410, 438, 497, 498, 501, 502, 526, 531, 566, 567, 623, 723, 730, 774], "frequencies_at_zone_boundary_cm-1": {"q = (1/2, 0, 0)": [-41, 35, 37, 42, 45, 46, 47, 56, 59, 78, 79, 90, 95, 124, 124, 130, 133, 142, 152, 174, 178, 183, 191, 199, 213, 225, 232, 236, 240, 250, 251, 261, 273, 276, 285, 292, 308, 310, 313, 323, 339, 341, 347, 358, 383, 394, 400, 431, 485, 508, 513, 549, 553, 558, 560, 604, 733, 768, 793, 805], "q = (1/2, 0, 1/2)": [22, 22, 36, 41, 41, 46, 51, 52, 65, 73, 79, 82, 83, 88, 120, 134, 148, 149, 157, 175, 185, 192, 202, 206, 220, 234, 239, 245, 256, 265, 265, 269, 273, 279, 279, 296, 305, 306, 316, 328, 328, 351, 366, 367, 400, 412, 416, 422, 479, 487, 504, 531, 560, 563, 567, 618, 765, 769, 770, 796], "q = (1/2, 1/2, 1/2)": [26, 27, 28, 32, 44, 51, 52, 57, 70, 77, 80, 81, 90, 99, 108, 115, 158, 163, 171, 180, 181, 188, 193, 196, 218, 225, 232, 245, 261, 268, 269, 272, 279, 280, 283, 289, 306, 313, 318, 319, 330, 351, 356, 365, 405, 412, 414, 421, 482, 494, 500, 528, 560, 561, 568, 618, 765, 769, 770, 796], "q = (0, 0, 1/2)": [28, 30, 33, 40, 58, 59, 69, 72, 80, 83, 91, 92, 120, 124, 131, 132, 135, 135, 137, 159, 186, 188, 195, 205, 216, 220, 227, 230, 234, 238, 248, 249, 256, 265, 271, 283, 286, 296, 300, 308, 315, 326, 331, 346, 428, 436, 448, 461, 483, 487, 508, 517, 529, 532, 542, 617, 708, 709, 727, 735], "q = (0, 1/2, 1/2)": [28, 39, 39, 42, 62, 62, 66, 67, 81, 84, 84, 88, 123, 129, 130, 134, 140, 148, 148, 163, 182, 182, 188, 199, 213, 222, 225, 229, 238, 242, 244, 253, 256, 261, 268, 285, 291, 296, 303, 304, 316, 325, 333, 347, 430, 435, 436, 459, 488, 495, 508, 511, 525, 538, 541, 617, 708, 709, 728, 731], "q = (0, 1/2, 0)": [29, 33, 36, 38, 41, 42, 54, 58, 64, 68, 74, 76, 92, 96, 112, 120, 123, 132, 146, 154, 165, 176, 197, 200, 212, 219, 230, 232, 236, 247, 257, 258, 260, 269, 273, 286, 286, 289, 297, 300, 317, 335, 338, 373, 389, 400, 417, 435, 499, 499, 501, 526, 528, 567, 567, 622, 681, 709, 747, 770], "q = (1/2, 1/2, 0)": [29, 40, 41, 44, 45, 51, 54, 63, 65, 76, 77, 78, 89, 92, 132, 138, 147, 155, 160, 166, 174, 181, 185, 188, 203, 225, 238, 242, 252, 256, 263, 268, 269, 275, 280, 281, 308, 310, 319, 322, 331, 342, 350, 358, 381, 395, 410, 411, 502, 509, 509, 550, 552, 558, 559, 605, 729, 767, 798, 803]}, "dispersion_cm-1": {"(ζ, 0, 0)": {"ζ = 0": [0, 0, 0, 28, 38, 38, 53, 63, 65, 69, 70, 73, 82, 85, 103, 122, 126, 143, 150, 154, 172, 186, 198, 205, 210, 215, 224, 227, 234, 244, 250, 258, 261, 272, 273, 278, 286, 287, 293, 302, 306, 316, 342, 372, 401, 410, 414, 438, 497, 500, 502, 523, 531, 555, 566, 583, 708, 730, 730, 774], "ζ = 1/4": [30, 34, 35, 40, 47, 50, 58, 59, 63, 71, 75, 75, 88, 106, 118, 123, 125, 158, 160, 178, 180, 185, 198, 212, 213, 217, 218, 221, 227, 231, 240, 255, 263, 268, 280, 284, 299, 299, 302, 311, 326, 328, 343, 367, 392, 403, 418, 424, 489, 513, 517, 538, 544, 557, 563, 596, 719, 752, 773, 788], "ζ = 1/2": [-41, 35, 37, 42, 45, 46, 47, 56, 59, 78, 79, 90, 95, 124, 124, 130, 133, 142, 152, 174, 178, 183, 191, 199, 213, 225, 232, 236, 240, 250, 251, 261, 273, 276, 285, 292, 308, 310, 313, 323, 339, 341, 347, 358, 383, 394, 400, 431, 485, 508, 513, 549, 553, 558, 560, 604, 733, 768, 793, 805]}, "(0, ζ, 0)": {"ζ = 0": [0, 0, 0, 28, 37, 38, 53, 64, 64, 67, 72, 76, 81, 83, 121, 122, 126, 144, 146, 154, 167, 187, 196, 199, 212, 217, 225, 234, 243, 249, 257, 260, 260, 272, 273, 279, 286, 289, 290, 304, 309, 338, 340, 374, 385, 401, 415, 438, 498, 501, 501, 526, 527, 566, 567, 623, 675, 723, 736, 774], "ζ = 1/4*": [20, 21, 32, 35, 37, 40, 53, 55, 64, 70, 74, 78, 84, 90, 111, 121, 129, 139, 149, 150, 167, 186, 191, 203, 210, 218, 228, 234, 237, 251, 255, 259, 263, 268, 273, 284, 286, 288, 292, 302, 313, 337, 339, 374, 387, 401, 416, 437, 498, 500, 501, 526, 527, 566, 567, 622, 678, 715, 742, 772], "ζ = 1/2": [29, 33, 36, 38, 41, 42, 54, 58, 64, 68, 74, 76, 92, 96, 112, 120, 123, 132, 146, 154, 165, 176, 197, 200, 212, 219, 230, 232, 236, 247, 257, 258, 260, 269, 273, 286, 286, 289, 297, 300, 317, 335, 338, 373, 389, 400, 417, 435, 499, 499, 501, 526, 528, 567, 567, 622, 681, 709, 747, 770]}, "(0, 0, ζ)": {"ζ = 0": [0, 0, 0, 28, 38, 39, 54, 63, 66, 68, 70, 73, 82, 85, 112, 122, 127, 143, 148, 154, 167, 186, 198, 199, 210, 215, 227, 230, 238, 246, 250, 260, 261, 273, 273, 279, 286, 289, 293, 306, 309, 340, 342, 359, 398, 410, 422, 438, 497, 500, 502, 521, 531, 550, 566, 623, 673, 724, 730, 774], "ζ = 1/4*": [26, 29, 32, 39, 40, 57, 64, 68, 69, 78, 82, 84, 103, 108, 116, 129, 132, 142, 147, 155, 167, 187, 193, 204, 212, 224, 228, 230, 232, 244, 246, 254, 256, 271, 274, 282, 283, 290, 295, 308, 313, 335, 342, 345, 416, 428, 428, 449, 493, 498, 504, 517, 531, 537, 554, 620, 688, 720, 721, 763], "ζ = 1/2": [28, 30, 33, 40, 58, 59, 69, 72, 80, 83, 91, 92, 120, 124, 131, 132, 135, 135, 137, 159, 186, 188, 195, 205, 216, 220, 227, 230, 234, 238, 248, 249, 256, 265, 271, 283, 286, 296, 300, 308, 315, 326, 331, 346, 428, 436, 448, 461, 483, 487, 508, 517, 529, 532, 542, 617, 708, 709, 727, 735]}}, "density_of_states": {"bin_width_cm-1": 50, "percent_of_modes": [9, 13, 8, 10, 11, 12, 9, 3, 5, 3, 6, 3, 2, 0, 3, 3, 0], "percent_imaginary": 0.1}, "mean_frequency_cm-1": null, "zero_point_energy_meV_per_atom": null, "vibrational_entropy_J_per_K_mol_atoms": null, "isochoric_heat_capacity_J_per_K_mol_atoms": null}, "structure": {"cell": {"a": 4.212, "b": 11.591, "c": 5.823, "beta": 91.01}, "sites": [["Pb", "1a", 0, 0, 0], ["Pb", "1b", -0.0028, 0.5, -0.0048], ["Pb", "2c", 0.9923, 0.2619, 0.4875], ["Zr", "1a", 0.5539, 0, 0.4537], ["Zr", "2c", 0.552, 0.2543, 0.9497], ["Ti", "1b", 0.532, 0.5, 0.451], ["O", "1a", 0.0767, 0, 0.4091], ["O", "1b", 0.1089, 0.5, 0.4264], ["O", "2c", 0.0753, 0.2604, 0.916], ["O", "2c", 0.6038, 0.1205, 0.1707], ["O", "2c", 0.6057, 0.3793, 0.6688], ["O", "2c", 0.6053, 0.1352, 0.6739], ["O", "2c", 0.6121, 0.3836, 0.1927]], "relaxed_in": "r²SCAN", "starting_structure": "a calculated one from the Materials Project"}, "ground_state": {"method": "r²SCAN", "program": "our DFT code", "energy_above_hull_meV_per_atom": 31, "magnetic_order": "none"}, "notes_on_the_results": {"notes": ["There are imaginary modes at 1 of the 12 wavevectors that were calculated. The lowest calculated mode is 41i cm⁻¹ at q = (1/2, 0, 0). It has 99% of its kinetic energy on O. O moves furthest. So the crystal would distort at 0 K, unless zero-point motion prevents it. Heat can make such a structure stable, which harmonic phonons can't show.", "The optical frequencies at Γ are without the shift of the longitudinal modes, which takes none above the highest.", "The sums over the modes don't count as values, since they need every mode to be real. With every imaginary mode taken as a real one of the same size, the sums over the zone give a mean frequency of 284 cm⁻¹, a zero-point energy of 52.8 meV per atom, and at 298 K an entropy of 27.2 and a heat capacity of 20.6 J/(K·mol of atoms). The lowest gap in the spectrum runs from 462 to 479 cm⁻¹."]}, "run_times": {"this_property": ["Our DFT code, r²SCAN single point (20 atoms, 64 k-points): 42 s on 4 vCPUs (AMD EPYC).", "Our DFT code, r²SCAN single point, 285 runs: from 11 s (20 atoms, 64 k-points) to 73 s (40 atoms, 32 k-points) on 16 vCPUs (AMD EPYC), summing to 2.3 h.", "Our DFT code, r²SCAN single point, 126 runs (80 atoms, 16 k-points): 29 to 65 s each on 16 vCPUs, summing to 90 min.", "Our DFT code, r²SCAN DFPT permittivity and Born charges with their ground state (20 atoms, 40 k-points, further k-points of its own for the field's response): 4 s on one H100 GPU.", "phonopy, phonon spectrum and thermal properties from given force constants (20 atoms): 5 s on 4 vCPUs (AMD EPYC).", "phonopy, phonon density of states from given force constants (20 atoms): 4 s on 4 vCPUs (Intel Xeon).", "phonopy, phonon dispersion from given force constants (20 atoms): 1 s on 4 vCPUs (AMD EPYC).", "Together these used 61 vCPU-hours and 4 s of an H100."]}}